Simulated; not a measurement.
{"formula": "YPt2O6", "space_group": "P-31m", "property": "orbital make-up of the electronic states", "method": {"name": "r²SCAN, with Löwdin's projections of the states", "program": "our DFT code", "known_error": "In our tests on 61 crystals, our DFT code and VASP agreed within 0.05 eV on a centre and 1 point on a share nine times in ten, but another choice of orbitals often changes a share by 10 to 60% of itself, and typically moves a centre by 0.1 eV, or by 0.3 for an early metal's d and 0.7 for a metal's p."}, "notes": ["Our DFT code projects the states on free atoms' orbitals, made orthogonal by Löwdin's method, and our own script averages over energy, so counts and shares are approximate.", "A shell's centre is the mean energy of the middle 80% of its filled states, over all its element's atoms, and its marks are the means around their 10% and 90% points. Its count includes its share of the bonds, so a formally empty shell has one too.", "What a shell has below the lowest energy that is counted, as in the 2s bands of N, O and F, is left out, so its count can be short.", "Energies are from the Fermi level, and states are counted down to −12 eV. A shell may have gaps between its marks, so its centre is a mean and needn't be a level. Weight in a distant band can pull a mark far out, and the centre too.", "Densities of states are of both spins, and are converged to about 5%, except beside narrow peaks and in dips. Those at the Fermi level are averaged over about 0.1 eV, so beside a steep edge they take in its tail.", "The rest of the states lies in shells that aren't named, such as most elements' outer s, or in no orbital, as between the atoms. Most metals' empty p shells aren't projected on, so their neighbours' counts and shares take in part of that weight.", "The d shell of Y is wide enough to take in part of the neighbours' states, so its weight in the filled states and at the Fermi level can be too high.", "These states are calculated without spin–orbit coupling, which would split Pt 5d.", "The remaining notes are on the crystal's structure and ground state.", "Without a U, r²SCAN can turn an insulating oxide or halide with moments into a metal.", "r²SCAN can give a metal moments that are too large, or that the real one lacks, and can choose the wrong order."], "caution": "The crystal's structure or ground state is in some doubt; see the notes after the results.", "structure": {"cell": {"a": 5.212, "c": 4.793}, "sites": [["Y", "1a", 0, 0, 0], ["Pt", "2d", "1/3", "2/3", 0.5], ["O", "6k", 0.3546, 0, 0.2778]], "relaxed_in": "r²SCAN", "starting_structure": "a calculated one from the Alexandria database"}, "values": {"filled_shells": {"Y 4d": {"electrons_per_atom": 1.1, "centre_eV": -3.73, "lower_mark_eV": -6.7, "upper_mark_eV": -0.6}, "Pt 5d": {"electrons_per_atom": 7.5, "centre_eV": -4.1, "lower_mark_eV": -7.0, "upper_mark_eV": -0.5}, "O 2p": {"electrons_per_atom": 4.8, "centre_eV": -3.56, "lower_mark_eV": -6.7, "upper_mark_eV": -0.7}}, "states_at_the_fermi_level_per_eV_per_atom": 0.57, "mean_states_per_eV_per_atom_in_ranges_from_the_fermi_level": {"−1.5 to 0 eV": 0.69, "−0.3 to 0 eV": 0.86, "0 to 0.3 eV": 0.37, "0 to 1.5 eV": 0.074}, "shares_at_the_fermi_level_percent": {"O 2p": 59, "Pt 5d": 37, "Y 4d": 1, "the rest": 3}, "states_at_the_fermi_level_per_eV_per_atom_of_its_element": {"Y 4d": 0.054, "Pt 5d": 0.95, "O 2p": 0.51}}, "ground_state": {"method": "r²SCAN", "program": "our DFT code", "energy_above_hull_meV_per_atom": 97, "magnetic_order": "ferromagnetic"}, "notes_on_the_results": {"notes": ["Within 1.5 eV of the Fermi level the density of states, per eV and atom and averaged over about 0.1 eV, is highest (1.12) at −0.30 eV. It stays above half of that from −1.03 to +0.08 eV. Within 1.5 eV of the Fermi level it is lowest (0.000) at +1.30 eV.", "The remaining notes are on the crystal's structure and ground state.", "The Pt ions lie on a symmetry axis and, by a rough count from the net moment, may have their d level partly filled. Uniform strains that split it led to no clearly lower state, but no run started from a Jahn–Teller distortion that alternates from ion to ion. So r²SCAN could have missed a gap that needs such a distortion, or an order of the orbitals or charges.", "Spin–orbit coupling takes the ground state's density of states at the Fermi level from 0.57 to 0.82 per eV per atom. So large a change may come from a sharp peak, and is then unreliable.", "Spin–orbit coupling takes the ground state's largest spin moment from 0.16 to 0.09 μB."]}, "run_times": {"this_property": ["Our DFT code, r²SCAN single point with density of states (9 atoms, 8×8×8 k-mesh, 3,150-point k-mesh for the density of states, spin-polarised): 30 s on 16 vCPUs (AMD EPYC)."]}}